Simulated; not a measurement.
{"formula": "CrSb2F", "space_group": "I4/mmm", "property": "optical response and colour of a metal", "method": {"name": "r²SCAN", "program": "dft", "known_error": "In our tests on 21 metals, its reflectance near 633 nm missed the measured one by 4 percentage points in the median, but by 19 to 28 in copper, TiN and AuAl₂, and in an earlier test by 38 in VN."}, "notes": ["The spectrum is that of independent particles, without local fields or spin–orbit coupling. The free electrons' damping isn't calculated, but taken as 0.1 eV. The transitions between bands are smeared by 0.1 eV, and their lifetimes, which would smooth peaks and dips, are left out.", "A reflectance is a flat surface's at normal incidence, and the colour is that of its mirror reflection in daylight. They and ε are means over polarisations. The film is free-standing and has that mean ε, and the sunlight is AM1.5G. The sphere is far smaller than the wavelength, and a value for a range is a mean over photon energy. The dip is the lowest clear local minimum from 390 to 750 nm, and its place is only rough.", "These are the figures of the magnetic order that is given, and can change much with that order. The plasma energy and colour can be far off if the moments are false.", "The lowest plasmon is taken as the first energy at which ε₁ rises through zero with an ε₂ under 2, or under 5 if that zero is sharp. The strongest peak of energy loss can lie far higher. Over 8 eV ε₁ often grazes zero, so the plasmon can be many eV wide, and another zero could have counted. Its energy hasn't been tested against measurement.", "The remaining notes are on the crystal's structure and ground state.", "r²SCAN can give a metal moments that are too large, or that the real one lacks, and can choose the wrong order."], "caution": "The crystal's structure or ground state is in some doubt; see the notes after the results.", "structure": {"cell": {"a": 4.499, "c": 7.215}, "sites": [["Cr", "2a", 0, 0, 0], ["Sb", "4d", 0, 0.5, 0.25], ["F", "2b", 0, 0, 0.5]], "relaxed_in": "r²SCAN", "starting_structure": "a calculated one from the Alexandria database"}, "values": {"unscreened_plasma_energy_of_free_electrons_eV": 3.5, "least_unscreened_plasma_energy_over_polarisations_eV": 2.78, "polarisation_of_plasmon_and_onset": "across c", "lowest_plasmon_eV": 15.18, "interband_onset_eV": null, "reflectance_percent": {"450 nm": 56, "550 nm": 58, "633 nm": 59, "650 nm": 59}, "permittivity_at_633_nm": {"ε1": -2.2, "ε2": 26}, "dip_in_reflectance": {"wavelength_nm": 490, "reflectance_percent": 53}, "interband_ε2": {"0.5 eV": 41, "0.75 eV": 46, "1 eV": 49, "1.25 eV": 27, "1.5 eV": 24, "2 eV": 25, "3 eV": 15, "5 eV": 5.9}, "plasmonic_quality_−ε1/ε2_at_633_nm": 0.08, "colour_CIELAB": {"L*": 80, "a*": 2, "b*": 2, "C*": 3}, "sunlight_absorbed_by_an_opaque_piece_percent": 40, "daylight_through_a_10_nm_film_percent": 21, "width_of_hyperbolic_range_eV": 0.0, "absorption_of_a_small_sphere_in_water_um2_per_um3": {"400 to 700 nm": 14, "700 to 1350 nm": 4.9}, "mean_interband_ε2_from_800_to_2500_nm": 38}, "ground_state": {"method": "r²SCAN", "program": "dft", "energy_above_hull_meV_per_atom": 594, "magnetic_order": "antiferromagnetic"}, "notes_on_the_results": {"notes": ["The free electrons' plasma energy is 3.50 eV (3.8 across c and 2.8 along c). The plasmon is given for light polarised across c, where the crystal conducts best. That polarisation's ε₁ first rises through zero at 1.49 eV, but with an ε₂ of 21 that is too damped to count as a plasmon. The lowest zero that is sharp, or has little loss, is the plasmon at 15.18 eV.", "For light polarised across c, the ε₂ of the transitions between bands is already over 1 at 0.3 eV, the lowest energy that is looked at, so no onset is given. A clear window, in which it stays under 1 just above the plasmon, is looked for only where the plasmon lies under 5 eV.", "The absorption of a small sphere of it in water has no strong, clear peak between 0.5 and 5 eV, but rises to 82 μm² per μm³ by 5 eV. The sphere's plasmon needs ε₁ near −3.5 and a small ε₂.", "From 0.44 eV to 1.49 eV, ε₁ is negative for one polarisation and positive for another, and that is the widest of several such stretches. But to count as hyperbolic it has to be larger in size than ε₂ in both, and no such range is 0.05 eV wide. Within that stretch it comes nearest at 0.53 eV, where ε is −38 + 59i across c and 17 + 26i along c.", "The remaining notes are on the crystal's structure and ground state.", "The crystal's relaxation began in space group Fm-3m with 4 atoms in the primitive cell, and didn't keep that symmetry.", "Against the structure on which the magnetic orders were first compared, the lowest one's relaxation strains the crystal by up to 8.3%."]}, "run_times": {"this_property": ["r²SCAN single point with independent-particle optics (8 atoms, 1,372 k-points, 106 bands, k·p interpolation between the k-points, spin-polarised): 54 s on 16 vCPUs (AMD EPYC)."]}}